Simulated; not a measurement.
{"step": "OSiO* → SiO* + O*", "face": "δ-Ni₂Si(100)", "about": "Part of a survey of atoms and small clusters of C, B, Si and P, some with N or O, which a precursor or co-reactant might leave in the thermal atomic layer deposition of Ni2Si on itself. The slab was cut from the crystal at rev-vdW-DF2's lattice (a = 5.016, b = 3.715, c = 7.040 Å), and is 6.9 Å thick, with its lowest 44% of atoms held and Ni outermost. In rev-vdW-DF2 it had the lowest surface energy, by only 1 to 3%, of 57 endings of 9 low-index faces that aren't polar, each in its smallest cell, at chemical potentials midway between those of the film's equilibria with its two neighbouring solids. In rev-vdW-DF2's tests of this slab with Cl, CO and an adatom, a finer k-mesh than the energies' moved an energy of adsorption by up to 0.007 eV (0.5%), a wider cell (where the site was the same) by 0.009 eV (0.7%), and more held layers by 0.07 eV (5.0%), where the percentages are of those energies' mean size. The film is taken to be this form of the crystal, though it may grow in another, or be amorphous.", "method": "Plane-wave PAW DFT in our DFT code. rev-vdW-DF2 made the structures and vibrations, from starts that learned potentials proposed, and r²SCAN+rVV10, optB88-vdW and RPBE are single points on those structures. optB88-vdW is close kin to rev-vdW-DF2, so their agreement shows little, and RPBE has no dispersion, so it binds large fragments too weakly. A star marks what is adsorbed. Each fragment is alone in its cell on a clean face, where a film that grows is crowded and rough. Energies are electronic, with no zero-point energy unless they say so. The slab is Ni48Si24, with its lowest 32 atoms held, in a cell of 1.05 nm² by 22.5 Å, with a dipole correction. Its k-mesh is 2×2 shifted for structures and 3×3 for energies, which are extrapolated from a Gaussian smearing of 0.2 eV. Each energy had a search for lower electronic states. rev-vdW-DF2's also tested for a magnet, and the other methods have spin only where it found one. Wavenumbers are with the slab held still, so by the reduced mass the stretch of a bond to one of its atoms is too low, by up to about half where that atom is much the lighter. Reactants and products are each at their lowest found, and apart, from runs that aren't among those timed here. Atoms count as bonded within 1.22 times the sum of their covalent radii plus 0.1 Å, and hollows of different stacking aren't told apart.", "search": "The learned potential PET-MAD began 18 scans and 40 guesses with the bonds half made, and refined the lowest, which it also tried at 24 other places. Another learned potential climbed from 32 copies of the lowest tops. DFT tried 3 of the lowest paths, and a lower one may exist. Moves between sites and conformers are taken to be faster than the step. One calculator jumped between all these structures, which is the likely cause of any warning on its trajectory's energy.", "known_errors": ["Against 15 barriers of small molecules on Ru, Rh, Ir and NiAl, derived from measurements (three are those of functionals that match molecular beams, one of them RPBE), the mean absolute error was 0.41 eV (46% of the mean size) in rev-vdW-DF2, 0.50 (55%) in r²SCAN+rVV10, 0.35 (39%) in optB88-vdW and 0.16 (18%) in RPBE. On average rev-vdW-DF2 put the 7 from the gas 0.56 eV (77%) too low, the 5 splittings on the surface 0.29 eV (31%) too low and the 3 recombinations 0.28 eV (22%) too high. In rev-vdW-DF2, 29 differences between them of over 0.2 eV (0.87 on average) were 58% off, and 86% had the right sign. So rev-vdW-DF2 missed our pass mark (0.2 eV and 25%, with differences under 50% off and 85% right in sign). RPBE met it. Trends between faces are barely tested. No measured case had a halogen, a precursor or a large ligand, or was on Mo or a silicide.", "No measured case had B, Si, P, a bare cluster or a C–C scission, and the error in an energy of formation grows with each atom.", "A random 162 steps were searched again on PET-MAD alone, about three times as hard and from another seed. In rev-vdW-DF2 its top was over 0.1 eV lower (about 14% of a typical barrier) in 24, and that much higher in 11. Only 10 of the lower ones were converged saddles that lead to the products, and those were at most 0.5 eV lower.", "As a test of the program alone, VASP made r²SCAN+rVV10 single points on the same structures for 1099 steps of smaller fragments without spin. Its barriers differed from our DFT code's by a mean 0.004 eV (0.6% of their mean size), and by at most 0.03."], "outcome": "The top is a saddle that was converged on DFT's forces, with a negative curvature along its mode. DFT relaxations from its two sides gave the structures before and after it. Those could stop at 0.05 eV/Å, so either may be a shelf and no true minimum.", "top_above_the_reactants_eV": {"rev-vdW-DF2": 0.66, "r²SCAN+rVV10": 0.74, "optB88-vdW": 0.69, "RPBE": 0.79, "range": "0.13 eV, 18% of their mean size (0.08 eV without RPBE)"}, "reaction_energy_eV": {"rev-vdW-DF2": 0.37, "r²SCAN+rVV10": 0.37, "optB88-vdW": 0.43, "RPBE": 0.45, "range": "0.08 eV, 20% of their mean size (0.06 eV without RPBE)", "signs": "agree"}, "rates": {"about": "By transition-state theory, at kT/h over the highest in free energy of the top and the two sides, with no tunnelling, diffusion or count of equivalent paths. Where two fragments meet, a constant is per site, and is to be multiplied by both coverages. The adsorbate's atoms vibrate harmonically on a rigid slab, with imaginary modes and those under 50 cm⁻¹ raised to that, which understates the entropy of what is loosely bound.", "°C": [200, 300, 400], "forward": {"rev-vdW-DF2_zero_point_change_to_the_top_eV": -0.04, "rev-vdW-DF2_prefactor_over_the_top_at_300_°C_per_s": "6.0e+12", "log10_rate_constant_per_s": {"rev-vdW-DF2": [6.2, 7.4, 8.2], "r²SCAN+rVV10": [5.3, 6.6, 7.6], "optB88-vdW": [5.8, 7.1, 8.0], "RPBE": [4.8, 6.2, 7.2], "range": [1.4, 1.2, 1.0], "range_without_RPBE": [0.9, 0.8, 0.6]}}, "backward": {"rev-vdW-DF2_zero_point_change_to_the_top_eV": -0.02, "rev-vdW-DF2_prefactor_over_the_top_at_300_°C_per_s": "5.6e+12", "log10_rate_constant_per_s": {"rev-vdW-DF2": [9.8, 10.3, 10.7], "r²SCAN+rVV10": [8.9, 9.6, 10.1], "optB88-vdW": [10.1, 10.6, 10.9], "RPBE": [9.3, 9.9, 10.4], "range": [1.2, 1.0, 0.8], "range_without_RPBE": [1.2, 1.0, 0.8]}}}, "in_rev-vdW-DF2": {"apart": {"OSiO*": "O to 1 Ni; Si to 3 Ni and 1 Si; O to 1 Si", "O*": "O to 1 Ni and 1 Si", "SiO*": "O to 1 Ni and 1 Si; Si to 3 Ni and 1 Si"}, "along_the_path": {"before": {"eV_against_the_top_on_the_structures_mesh": -0.66, "parting_Si2–O3_Å": 1.69, "bonded": "O to 1 Ni and 1 Si; Si to 2 Ni and 1 Si; O to 1 Si"}, "top": {"eV_against_the_top_on_the_structures_mesh": 0.0, "parting_Si2–O3_Å": 2.59, "bonded": "O to 1 Ni and 1 Si (×2); Si to 3 Ni and 2 Si"}, "after": {"eV_against_the_top_on_the_structures_mesh": -0.1, "parting_Si2–O3_Å": 3.27, "bonded": "O to 1 Ni and 1 Si (×2); Si to 3 Ni and 1 Si"}}, "at_the_top": {"bonds_to_the_slab_Å": {"O1–Si(s)": [1.79], "O1–Ni(s)": [2.16], "Si2–Ni(s)": [2.23, 2.55, 2.57], "Si2–Si(s)": [2.72, 2.92], "O3–Si(s)": [1.64], "O3–Ni(s)": [1.94]}, "own_bonds_Å": {"O1–Si2": 1.7}, "bader_charge_e": -1.72, "bader_charges_e": {"O1": -1.53, "Si2": 1.16, "O3": -1.35}, "work_function_eV": {"clean": 4.95, "with_it": 5.14}, "d_band_centre_of_the_bonded_atoms_when_clean_eV": -1.55, "largest_move_of_a_slab_atom_Å": 0.18, "wavenumbers_cm-1": "137i 134 166 216 223 326 408 685 691", "structure_Å": "O1 0.00 0.00 1.08; Si2 1.62 -0.51 1.17; O3 1.22 -3.01 0.66; Si(s) -0.69 -0.11 -0.57; Ni(s) 0.89 1.65 0.01; Ni(s) 1.53 -0.35 -1.39; Si(s) 2.10 -2.50 -0.62; Ni(s) 3.52 -0.82 0.05; Ni(s) 0.34 -4.23 -0.56"}}, "run_times": ["a search for a fragment's poses with the learned potential PET-MAD (75 atoms): 450 s on 16 vCPUs (AMD EPYC).", "a search for a step's saddles with the learned potential PET-MAD (75 atoms): 363 s on 16 vCPUs (AMD EPYC).", "rev-vdW-DF2 search for a saddle and its ends in our DFT code, with the learned potential PET-MAD choosing the steps (75 atoms): 512 s on 16 vCPUs (AMD EPYC).", "rev-vdW-DF2 relaxation of a slab in our DFT code (72 atoms): 23 s on 16 vCPUs (AMD EPYC).", "rev-vdW-DF2 single point on a slab in our DFT code, with a search for lower electronic states, 3 runs (72 to 75 atoms): 21 to 672 s each on 16 vCPUs (AMD EPYC, Intel Xeon).", "r²SCAN+rVV10 single point on a slab in our DFT code, with a search for lower electronic states, 2 runs (72 to 75 atoms): 89 to 261 s each on 16 vCPUs (AMD EPYC, Intel Xeon).", "optB88-vdW single point on a slab in our DFT code, with a search for lower electronic states, 2 runs (72 to 75 atoms): 32 to 54 s each on 16 vCPUs (AMD EPYC, Intel Xeon).", "RPBE single point on a slab in our DFT code, with a search for lower electronic states, 2 runs (72 to 75 atoms): 26 to 63 s each on 16 vCPUs (AMD EPYC, Intel Xeon).", "searches for saddles and their ends with a learned potential, and not DFT (75 atoms): 23 s on one shared H100.", "rev-vdW-DF2 force constants of an adsorbate by finite differences in our DFT code (75 atoms): 225 s on 16 vCPUs (AMD EPYC)."]}